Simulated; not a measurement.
{"formula": "C23H16", "space_group": "P-1", "property": "relaxed structure and formation energy", "method": {"name": "r²SCAN+rVV10", "program": "dft", "known_error": "On molecular and organic crystals with hydrogen in our tests, none with a Hubbard U, it put 14 formation energies 0.1 eV per atom below their measured enthalpies, and made volumes 5% too small, on average. Its competing phases and elements may have used any of our builds. Put on one zero, their energies agreed within 0.13 meV per atom in nine of ten, but about one magnetic run in fifty ended in another state."}, "notes": ["The hull is built from a list of measured and predicted phases of these elements, in the same method. Most of those were relaxed by a learned potential and then loosely by DFT, which in a few left the potential's cell as it was.", "The formation energy leaves out zero-point energy, which matters with so much hydrogen.", "The cohesive energy is relative to free atoms, and not to free molecules.", "An organic compound can lie far above the hull and still keep, since its bonds change only over high barriers.", "The groups are judged by their atoms' distances, and leave out bonds to metals.", "A label such as C1 counts that element's sites, in the structure's order.", "The formation energy is relative to graphite and H₂ molecules.", "Our list of phases has no other structure of this formula, so none was compared.", "In a crystal of molecules, the gap in r²SCAN+rVV10 was typically 35 to 45% narrower than by G₀W₀ in our tests."], "structure": {"cell": {"a": 8.411, "b": 9.657, "c": 10.088, "alpha": 107.88, "beta": 100.22, "gamma": 105.09}, "sites": [["C", "2i", 0.023, 0.265, 0.4009], ["C", "2i", 0.07, 0.28, 0.2797], ["C", "2i", 0.1084, 0.3794, 0.5372], ["C", "2i", 0.1178, 0.9006, 0.2509], ["C", "2i", 0.1358, 0.7664, 0.1639], ["C", "2i", 0.2032, 0.4093, 0.2917], ["C", "2i", 0.2021, 0.9648, 0.3985], ["C", "2i", 0.2349, 0.6916, 0.222], ["C", "2i", 0.2394, 0.5094, 0.5505], ["C", "2i", 0.2495, 0.4218, 0.1601], ["C", "2i", 0.2549, 0.5518, 0.1249], ["C", "2i", 0.2784, 0.2938, 0.0619], ["C", "2i", 0.2787, 0.551, 0.9889], ["C", "2i", 0.2897, 0.1639, 0.0956], ["C", "2i", 0.2872, 0.526, 0.4293], ["C", "2i", 0.3015, 0.4281, 0.8928], ["C", "2i", 0.303, 0.2971, 0.9264], ["C", "2i", 0.3011, 0.8919, 0.4575], ["C", "2i", 0.3174, 0.043, -0.0006], ["C", "2i", 0.318, 0.7557, 0.3719], ["C", "2i", 0.3321, 0.1714, 0.8297], ["C", "2i", 0.3381, 0.0459, 0.8647], ["C", "2i", 0.4161, 0.6726, 0.4394], ["H", "2i", 0.0015, 0.191, 0.1734], ["H", "2i", 0.0367, 0.954, 0.2038], ["H", "2i", 0.0807, 0.8357, 0.6109], ["H", "2i", 0.0675, 0.7153, 0.0493], ["H", "2i", 0.0693, 0.3684, 0.6314], ["H", "2i", 0.1895, 0.0705, 0.4668], ["H", "2i", 0.2776, 0.1601, 0.1995], ["H", "2i", 0.2844, 0.6533, 0.9638], ["H", "2i", 0.3045, 0.6014, 0.6561], ["H", "2i", 0.3249, 0.4317, 0.7916], ["H", "2i", 0.3258, 0.9457, 0.0288], ["H", "2i", 0.3514, 0.1774, 0.7278], ["H", "2i", 0.3613, 0.9498, 0.791], ["H", "2i", 0.369, 0.9418, 0.5721], ["H", "2i", 0.4867, 0.7449, 0.5523], ["H", "2i", 0.5092, 0.645, 0.3814]], "relaxed_in": "r²SCAN+rVV10", "before_relaxation": {"source": "a measured one from the Crystallography Open Database", "space_group": "P-1", "cell": {"a": 8.71, "b": 9.787, "c": 10.232, "alpha": 107.95, "beta": 100.92, "gamma": 104.83}, "sites": [["C", "2i", 0.0308, 0.2724, 0.4029], ["C", "2i", 0.0748, 0.2849, 0.2838], ["C", "2i", 0.1147, 0.3833, 0.5354], ["C", "2i", 0.1203, 0.8922, 0.2566], ["C", "2i", 0.1355, 0.7604, 0.1703], ["C", "2i", 0.2031, 0.4104, 0.2951], ["C", "2i", 0.2064, 0.957, 0.3996], ["C", "2i", 0.2334, 0.688, 0.2267], ["C", "2i", 0.2426, 0.5094, 0.5487], ["C", "2i", 0.2477, 0.4218, 0.1646], ["C", "2i", 0.253, 0.5489, 0.1309], ["C", "2i", 0.2773, 0.2962, 0.0683], ["C", "2i", 0.2783, 0.5498, 0.998], ["C", "2i", 0.2878, 0.1677, 0.1006], ["C", "2i", 0.2878, 0.5249, 0.43], ["C", "2i", 0.3006, 0.4285, 0.9045], ["C", "2i", 0.3022, 0.2999, 0.9363], ["C", "2i", 0.3025, 0.8865, 0.4577], ["C", "2i", 0.3158, 0.0488, 0.0067], ["C", "2i", 0.3171, 0.7524, 0.3744], ["C", "2i", 0.3305, 0.1754, 0.8428], ["C", "2i", 0.3362, 0.0538, 0.8763], ["C", "2i", 0.4115, 0.6691, 0.4397], ["H", "2i", 0.0176, 0.2081, 0.1941], ["H", "2i", 0.0516, 0.9373, 0.2178], ["H", "2i", 0.0562, 0.8119, 0.6069], ["H", "2i", 0.0795, 0.719, 0.0727], ["H", "2i", 0.0861, 0.3743, 0.6162], ["H", "2i", 0.1998, 0.0484, 0.4573], ["H", "2i", 0.2754, 0.1638, 0.1878], ["H", "2i", 0.2795, 0.6346, 0.9746], ["H", "2i", 0.2993, 0.5851, 0.639], ["H", "2i", 0.3152, 0.4313, 0.8175], ["H", "2i", 0.3212, 0.9651, 0.03], ["H", "2i", 0.3455, 0.1772, 0.7556], ["H", "2i", 0.3539, 0.9728, 0.8121], ["H", "2i", 0.359, 0.9302, 0.5553], ["H", "2i", 0.4728, 0.732, 0.5393], ["H", "2i", 0.4898, 0.6452, 0.3881]]}}, "values": {"formation_energy_eV_per_atom": 0.017, "energy_above_hull_meV_per_atom": 149, "cohesive_energy_eV_per_atom": 5.49, "band_gap_eV": 2.83, "gap_is_direct": false, "least_direct_gap_eV": 2.92, "density_g_per_cm3": 1.34, "volume_Å3_per_atom": 9.27, "magnetic_order": "none", "covalent_groups_of_non_metals_per_formula_unit": {"C23H16": 1}, "dimensions_of_bonding": 0, "is_polar": false, "nearest_neighbours_Å": {"C–H": 1.08, "C–C": 1.36}, "neighbours": {"C1, C2, C3, C4, C5, C7, C9, C13, C14, C16, C18, C19, C21 and C22": "1 H at 1.08 to 1.09 Å and 2 C at 1.36 to 1.42 Å (C–C–C 119 to 122°)", "C6, C8, C10, C11, C12, C15, C17 and C20": "3 C at 1.39 to 1.51 Å", "C23": "2 H at 1.09 and 1.10 Å (108° apart) and 2 C at 1.50 and 1.51 Å (C–C–C 107°)", "H1, H2, H3, H4, H5, H6, H7, H8, H9, H10, H11, H12, H13, H14, H15 and H16": "1 C at 1.08 to 1.10 Å"}, "lowest_mixture_of_other_formulas": [{"formula": "CH4", "space_group": "I-43m", "share_of_atoms": 0.513, "formation_energy_eV_per_atom": -0.258, "structure_is_from": "the Materials Project"}, {"formula": "C", "share_of_atoms": 0.487}], "energy_above_that_mixture_meV_per_atom": 149}, "measured": ["Measured at an unlisted temperature: a = 8.710 Å, b = 9.787 Å, c = 10.232 Å, α = 107.95°, β = 100.92° and γ = 104.83° (Sahu et al., Organic & biomolecular chemistry, 2021; COD 7157905). The relaxed volume is 5.8% smaller. In the measured cell, the relaxed fractional coordinates put every atom but H within 0.14 Å of its measured place, and every H within 0.30 Å. A measured place of H is often rough, above all where it was found with X-rays, which hardly see H and put it too near the atom that it is bonded to.", "Measured: volume 9.84 Å³/atom (296 K, diffraction)."], "notes_on_the_results": {"notes": ["DFT reaches this structure both by itself and after a learned potential has taken the relaxation's first steps. No distortion of lower symmetry was looked for, except any that an order of spins or orbitals brings, so the crystal may be unstable against one.", "Its volume ends 6% smaller than in the measured structure from which it began. The calculation leaves out thermal and zero-point expansion.", "The strongest bonds, judged by their lengths, form separate C₂₃H₁₆ groups, and the shortest contact between those is H–H at 2.20 Å. Between atoms other than H it is C–C at 3.25 Å.", "No moments survive from a start with parallel spins.", "The band gap is indirect, from the zone-boundary point k = (0.5, 0, −0.5) to Γ. The least direct gap lies at a point near k = (0.2, 0.05, −0.5). Here k is in the reciprocal axes of the conventional cell."]}, "run_times": {"relaxation_and_ground_state": ["The learned potential PET-MAD, first guess at the structure, which DFT may not use (78 atoms): 60 s on 4 vCPUs (AMD EPYC).", "r²SCAN+rVV10 single point, 2 runs (78 atoms, 18 k-points, spin-polarised): 14 to 17 s each on 16 vCPUs (AMD EPYC).", "r²SCAN+rVV10 relaxation, 5 runs (78 atoms): from 14 s (12 k-points, 9 steps) to 72 s (18 k-points, 12 steps) on 16 vCPUs, summing to 2.9 min.", "r²SCAN+rVV10 single point with band energies, 2 runs (78 atoms, 18 k-points): 20 s (bands at 68 k-points) and 38 s (bands at 44 k-points) on 16 vCPUs.", "Together these used 73 vCPU-minutes."]}}